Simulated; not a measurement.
{"fragment": "SiCl2OC(CH3)(CHC(CH3)(O))", "formula": "SiC5H7O2Cl2", "face": "PtSi(011)", "about": "Part of a network of reactions for the thermal atomic layer deposition of PtSi on itself. The slab was cut from the crystal at rev-vdW-DF2's lattice (a = 5.657, b = 3.626, c = 5.967 Å), and is 8.2 Å thick, with its lowest 50% of atoms held and Si outermost. In rev-vdW-DF2 it had the lowest surface energy of 37 endings of 9 low-index faces that aren't polar, each in its smallest cell, at chemical potentials midway between those of the film's equilibria with its two neighbouring solids. In rev-vdW-DF2's tests of this slab with Cl, CO and an adatom, a finer k-mesh than the energies' moved an energy of adsorption by up to 0.02 eV (1.4%), and more held layers by 0.11 eV (9.7%), where the percentages are of those energies' mean size.", "method": "Plane-wave PAW DFT. rev-vdW-DF2 made the structures and vibrations, from starts that learned potentials proposed, and r²SCAN+rVV10, optB88-vdW and RPBE are single points on those structures. optB88-vdW is close kin to rev-vdW-DF2, so their agreement shows little, and RPBE has no dispersion, so it binds large fragments too weakly. A star marks what is adsorbed. Each fragment is alone in its cell on a clean face, where a film that grows is crowded and rough. Energies are electronic, with no zero-point energy unless they say so. The slab is Pt48Si48, with its lowest 48 atoms held, in a cell of 1.58 nm² by 25 Å, with a dipole correction. Its k-mesh is 2×2 shifted for structures and 2×2 shifted for energies, which are extrapolated from a Gaussian smearing of 0.2 eV. Each energy had a search for lower electronic states. rev-vdW-DF2's also tested for a magnet, and the other methods have spin only where it found one. Free molecules and solids were relaxed in rev-vdW-DF2 too, in cells and meshes of their own, and each method has one cutoff for them and the slab. Atoms count as bonded within 1.22 times the sum of their covalent radii plus 0.1 Å, and hollows of different stacking aren't told apart. Wavenumbers are with the slab held still, so by the reduced mass the stretch of a bond to one of its atoms is too low, by up to about half where that atom is much the lighter.", "search": "The learned potential PET-MAD relaxed 112 starts, which were made by docking it at random sites. It then tried 96 changes to the lowest. Another learned potential relaxed 144 more starts. DFT relaxed 5 of the proposed structures. Its state came from none of those searches' starts, but from a second search or a saddle's descent.", "known_errors": ["Against 9 binding energies of H, O and small molecules on Ru, Rh and Ir, derived from measurements, the mean absolute error was 0.33 eV (29% of the mean size) in rev-vdW-DF2, 0.49 (43%) in r²SCAN+rVV10, 0.33 (29%) in optB88-vdW and 0.29 (25%) in RPBE. In rev-vdW-DF2, all of them were too strong. RPBE's error is mostly that of NH₃ and two alkanes, which it binds too weakly or not at all. In rev-vdW-DF2, 7 differences between them of over 0.2 eV (0.61 on average) were 25% off, and 100% had the right sign. So rev-vdW-DF2 missed our pass mark (0.2 eV and 25%, with differences under 50% off and 85% right in sign). Trends between faces are barely tested. No measured case had a halogen, a precursor or a large ligand, or was on Mo or a compound.", "A random 75 early fragments were searched again, about three times as hard and from another seed. In rev-vdW-DF2 that found a state over 0.1 eV lower (3% of a mean formation energy) in 6 of them, by at most 0.8 eV. The larger ones among them had had about 50 to 65 starts on PET-MAD, where later ones have 112."], "first_starts_that_became_something_else_on_PET-MAD": {"SiClOC(CH3)(CHC(CH3)(O))* + Cl*": 12, "cyclo[C(CH3)CHC(CH3)OSiClO]* + Cl*": 6, "cyclo[C(CH3)CHC(CH3)OSiCl2O]*": 4, "cyclo[C(CH3)(O)CHC(CH3)OSiCl]* + Cl*": 2, "others": 3}, "formation_energy_eV": {"reaction": "5 CH4(g) + 2 H2O(g) + SiH4(g) + 2 HCl(g) → SiCl2OC(CH3)(CHC(CH3)(O))* + 11.5 H2(g)", "rev-vdW-DF2": 0.27, "r²SCAN+rVV10": 0.34, "optB88-vdW": -0.04, "RPBE": 3.1, "range": "3.14 eV, 335% of their mean size (0.38 eV without RPBE)", "signs": "differ"}, "in_rev-vdW-DF2": {"bonded": "O to 1 Si; C to 1 Si; Si to 1 Si", "bonds_to_the_slab_Å": {"O6–Si(s)": [1.67], "C9–Si(s)": [1.96], "Si15–Si(s)": [2.34]}, "own_bonds_Å": {"C1–C5": 1.49, "C5–O6": 1.39, "C5–C7": 1.35, "C7–C9": 1.51, "C9–C10": 1.52, "C9–O14": 1.45, "O14–Si15": 1.64, "Si15–Cl16": 2.08, "Si15–Cl17": 2.06}, "bader_charge_e": -1.41, "bader_charges_e": {"C1": 0.04, "C5": 0.47, "O6": -1.36, "C7": -0.04, "C9": -0.09, "C10": 0.03, "O14": -1.34, "Si15": 2.18, "Cl16": -0.75, "Cl17": -0.73}, "work_function_eV": {"clean": 5.07, "with_it": 5.06}, "largest_move_of_a_slab_atom_Å": 0.11, "poses_and_their_eV_above_it_on_the_structures_mesh": [["O to 1 Si; C to 1 Si; Si to 1 Si", 0.0], ["O to 1 Si; C to 1 Si; Si to 1 Si", 0.27], ["O to 1 Si; C to 1 Si; Si to 1 Si", 0.3]], "structure_Å": "C1 0.00 0.00 2.60; H2 -0.96 -0.32 3.01; H3 0.56 0.54 3.37; H4 -0.18 0.71 1.77; C5 0.81 -1.16 2.11; O6 2.04 -0.76 1.59; C7 0.39 -2.44 2.20; H8 -0.61 -2.56 2.61; C9 1.07 -3.75 1.87; C10 2.46 -3.90 2.48; H11 2.90 -4.87 2.20; H12 2.39 -3.85 3.58; H13 3.12 -3.09 2.13; O14 0.27 -4.84 2.40; Si15 -1.15 -5.61 2.14; Cl16 -2.75 -4.37 2.62; Cl17 -1.14 -7.16 3.49; Si(s) 2.33 -0.59 -0.05; Si(s) 1.12 -3.88 -0.08; Si(s) -1.32 -6.41 -0.05"}, "doubts": ["Some of these results are doubtful; see the notes after them."], "notes_on_the_results": {"doubts": ["In DFT 2 of its 5 starts didn't stay whole, and the lowest of those became SiClOC(CH3)(CHC(CH3)(O))* + Cl*, so this minimum may be a high and short-lived one, whose energy is no guide to how strongly the face binds it."]}, "run_times": ["a search for a fragment's poses with the learned potential PET-MAD (113 atoms): 1,041 s on 16 vCPUs (AMD EPYC).", "relaxations with a learned potential, and not DFT (113 atoms): 25 s on one shared H100.", "rev-vdW-DF2 relaxation of a slab, 6 runs (96 to 113 atoms): 43 to 1,311 s each on 16 vCPUs (AMD EPYC, Intel Xeon).", "rev-vdW-DF2 single point on a slab, with a search for lower electronic states, 3 runs (96 to 113 atoms): 25 to 839 s each on 16 vCPUs (AMD EPYC, Intel Xeon).", "r²SCAN+rVV10 single point on a slab, with a search for lower electronic states, 2 runs (96 to 113 atoms): 137 to 182 s each on 16 vCPUs (AMD EPYC).", "optB88-vdW single point on a slab, with a search for lower electronic states, 2 runs (96 to 113 atoms): 42 to 47 s each on 16 vCPUs (AMD EPYC).", "RPBE single point on a slab, with a search for lower electronic states, 2 runs (96 to 113 atoms): 25 to 31 s each on 16 vCPUs (AMD EPYC).", "rev-vdW-DF2 force constants of an adsorbate by finite differences in the DFT code, 3 runs (113 atoms): 774 to 1,482 s each on 16 vCPUs (AMD EPYC, Intel Xeon)."]}